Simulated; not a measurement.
{"formula": "CrIr", "space_group": "Pmma", "property": "magnetic ground state among collinear orders", "method": {"name": "r²SCAN", "program": "dft", "known_error": "On metals of V to Ni other than oxides and halides in our tests, it told rightly whether a magnet has a net moment or is an antiferromagnet in 82 of 96, made strong magnets' net moments 14% too large on average, and gave moments to 13 of 22 that have no magnetic order. Its competing phases and elements may have used any of our builds. Put on one zero, their energies agreed within 0.13 meV per atom in nine of ten, but about one magnetic run in fifty ended in another state."}, "notes": ["The moments are spins alone, and a site's is that within a sphere whose radius is about 0.4 of its atom's shortest bond.", "The values with spin–orbit coupling rest on a further run, with no atom moved and the spins started along c. All the others leave it out.", "Plain r²SCAN's moments in the antiferromagnetic metals that we tested were about right where the measured ones are large, but 1 to 2 μB too high where those are about 2 μB or less. Plain r²SCAN also gives moments, small or large, to many metals that have no magnetic order."], "caution": "Some of these results are doubtful; see the notes after them.", "structure": {"cell": {"a": 4.289, "b": 2.731, "c": 4.594}, "sites": [["Cr", "2e", 0.25, 0, 0.1742], ["Ir", "2f", 0.25, 0.5, 0.6834]], "relaxed_in": "r²SCAN", "starting_structure": "a calculated one from the Open Quantum Materials Database"}, "values": {"magnetic_order": "antiferromagnetic", "kind_of_order_is_decided_in_this_method": true, "net_moment_μB_per_formula_unit": 0.0, "site_moments_μB": {"Cr": [2.39, -2.39]}, "with_spin_orbit": {"sizes_of_spin_moments_μB": {"Cr": 2.38}}, "without_it_on_the_same_k_points": {"sizes_of_spin_moments_μB": {"Cr": 2.39}}, "list_of_orders": [{"order": "the ground state's order (spins opposed in half of the Cr–Cr pairs at 2.68 Å, all at 2.73 Å and half at 3.68 Å)", "energy_meV_per_magnetic_atom": -344}, {"order": "spins opposed in all of the Cr–Cr pairs at 2.68 Å, all at 2.73 Å and none at 3.68 Å", "energy_meV_per_magnetic_atom": -295}, {"order": "spins opposed in none of the Cr–Cr pairs at 2.68 Å, all at 2.73 Å and none at 3.68 Å", "energy_meV_per_magnetic_atom": -210}, {"order": "spins opposed in none of the Cr–Cr pairs at 2.68 Å, all at 2.73 Å and all at 3.68 Å", "energy_meV_per_magnetic_atom": -198}, {"order": "parallel spins", "energy_meV_per_magnetic_atom": 0}]}, "ground_state": {"method": "r²SCAN", "program": "dft", "energy_above_hull_meV_per_atom": 0}, "notes_on_the_results": {"notes": ["By their coarse meshes of k-points, the list's energies can be several meV off.", "Learned potentials relaxed some other structures of this formula and put them higher, and DFT didn't calculate them, so one may still be lower.", "Spins are opposed in half of the Cr–Cr pairs at 2.68 Å and in all at 2.73 Å. The spins form alternating (111) layers, 2.1 Å apart.", "This is the lowest state found from 28 collinear starts. The list's distances and energies, per Cr, are from rougher runs with fewer k-points, on one structure close to the final one. With the two compared states relaxed and with the full k-points, this state lies 330 meV per Cr below parallel spins. The list leaves out further states, from −185 up.", "By our own fit to the orders' energies, the Cr–Cr pairs at 2.68 Å favour opposed spins, yet this order has half of them parallel. So a non-collinear order, which this search leaves out, may be lower.", "In its magnetic order, a distortion shifts atoms by up to 0.02 Å, which is averaged out in the structure that is given."]}}